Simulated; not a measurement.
{"formula": "HfFeCo2", "space_group": "R-3m", "property": "electric field gradients and quadrupole couplings", "method": {"name": "r²SCAN", "program": "dft", "known_error": "In our tests on 74 crystals, none a known magnet or with a U, 83 quadrupole couplings lay typically 10% from the measured ones, but small ones can be far off, and in four salts with nearly degenerate d orbitals Fe's Mössbauer splittings were mostly 1.6 to 3 times too large."}, "notes": ["The gradients are for atoms at rest. Vzz is the tensor's principal value of largest size. A coupling is the size of eQVzz/h, for the isotope's tabulated quadrupole moment Q (Stone, IAEA, INDC(NDS)-0833, 2021). A site's number counts its element's sites in the structure's order.", "Spin–orbit coupling is left out, which can move the gradients at and beside Hf. In our tests it moved some heavy elements' by next to nothing, and Bi's in Bi₂Se₃ by over half.", "The gradients are those of the magnetic state, whose order, uneven filling of the orbitals or slight distortion can give a site a gradient or an asymmetry that the structure's symmetry forbids. Where it makes a site's atoms differ, the largest is given. An NQR line leaves out the hyperfine field of that order, which would split it.", "The remaining notes are on the crystal's structure and ground state.", "r²SCAN puts the magnetic metals Cr, Fe and Co too low in energy beside many of their compounds, so one that has been made can seem unstable, most of all where that element is among its competing phases.", "r²SCAN can give a metal moments that are too large, or that the real one lacks, and can choose the wrong order."], "values": {"sites": {"Hf1": {"Vzz_1e21_V_per_m2": 15.9, "asymmetry": 0.0, "isotope": "177Hf", "quadrupole_coupling_size_MHz": 1296, "highest_NQR_line_MHz": 278}, "Hf2": {"Vzz_1e21_V_per_m2": 5.78, "asymmetry": 0.0, "isotope": "177Hf", "quadrupole_coupling_size_MHz": 471, "highest_NQR_line_MHz": 101}, "Fe1": {"Vzz_1e21_V_per_m2": -3.09, "asymmetry": 0.0}, "Fe2": {"Vzz_1e21_V_per_m2": -4.29, "asymmetry": 0.0}, "Co": {"Vzz_1e21_V_per_m2": 5.15, "asymmetry": 0.66, "Vzz_axis": "at right angles to c", "isotope": "59Co", "quadrupole_coupling_size_MHz": 52.3, "highest_NQR_line_MHz": 10.7}}}, "structure": {"cell": {"a": 4.904, "c": 23.139}, "sites": [["Hf", "3a", 0, 0, 0], ["Hf", "6c", 0, 0, 0.1412], ["Fe", "3b", 0, 0, 0.5], ["Fe", "6c", 0, 0, 0.3343], ["Co", "18h", 0.1644, 0.8356, 0.2495]], "relaxed_in": "r²SCAN", "starting_structure": "a calculated one from the Alexandria database"}, "ground_state": {"method": "r²SCAN", "program": "dft", "energy_above_hull_meV_per_atom": 96, "magnetic_order": "ferromagnetic"}, "notes_on_the_results": {"notes": ["By Löwdin's projections, Co's d orbitals hold 7.80 electrons, and dxy + dx²−y² − (dxz + dyz)/2 − dz² is +0.05, with z along the axis of Vzz. These counts move charge from anions to cations, so they compare only between sites with like neighbours, and to about 0.03 electron. A positive imbalance makes Vzz more positive, but uneven p orbitals, which aren't counted, often outweigh it.", "At Hf1, Hf2, Fe1 and Fe2, a coarser mesh of k-points may change the gradient by up to a quarter, or by 0.04 × 10²¹ V/m² where it is small."]}, "run_times": {"this_property": ["r²SCAN single point with electric field gradients, 2 runs (12 atoms, spin-polarised): 34 s (675 k-points) and 73 s (1,323 k-points) on 16 vCPUs.", "r²SCAN single point (12 atoms, 675 k-points, spin-polarised): 46 s on 16 vCPUs (AMD EPYC).", "Together these used 41 vCPU-minutes."]}}